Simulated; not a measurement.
{"formula": "Ca2PbAlF9", "space_group": "P-1", "property": "lattice thermal conductivity", "of": {"temperature_K": 600}, "method": {"name": "the phonons' Boltzmann equation with three-phonon, four-phonon and isotope scattering, and wave-like tunnelling between branches, on forces from r²SCAN+rVV10", "program": "The DFT code, phono3py 4.13 and FourPhonon 1.3, with our own scripts for the force constants", "known_error": "In our tests near 300 K, some in PBEsol, crystals that were too anharmonic for this method or had imaginary modes came out at 0.3 to 4 times the measured value."}, "notes": ["An element's sites are numbered in the order in which the structure lists them.", "Wavevectors q are in the reciprocal axes of the conventional cell.", "The vibrations are calculated without spin–orbit coupling, which can shift them with such heavy atoms.", "The remaining notes are on the crystal's structure and ground state.", "Without spin–orbit coupling, the gap in r²SCAN+rVV10 of a halide of Tl or Pb is typically about 10% too narrow.", "With spin–orbit coupling a gap in r²SCAN+rVV10 is usually too narrow, so it needn't be nearer the real one than the gap without."], "caution": "Some of these results are doubtful; see the notes after them.", "values": {"conductivity_W_per_m_K": null}, "structure": {"cell": {"a": 5.318, "b": 5.321, "c": 12.128, "alpha": 91.74, "beta": 100.88, "gamma": 91.45}, "sites": [["Ca", "2i", 0.0417, 0.2587, 0.1144], ["Ca", "2i", 0.4493, 0.2344, 0.8861], ["Pb", "2i", 0.2771, 0.7761, 0.6043], ["Al", "2i", 0.2042, 0.7074, 0.3188], ["F", "2i", 0.0415, 0.9089, 0.4018], ["F", "2i", 0.0855, 0.3915, 0.7783], ["F", "2i", 0.1538, 0.4496, 0.4053], ["F", "2i", 0.2506, 0.0108, 0.0054], ["F", "2i", 0.2516, 0.507, 0.001], ["F", "2i", 0.2547, 0.8874, 0.7897], ["F", "2i", 0.2591, 0.9518, 0.2251], ["F", "2i", 0.3732, 0.4977, 0.2351], ["F", "2i", 0.4954, 0.2029, 0.592]], "relaxed_in": "r²SCAN+rVV10", "starting_structure": "a measured one from the Crystallography Open Database"}, "ground_state": {"method": "r²SCAN+rVV10", "program": "dft", "energy_above_hull_meV_per_atom": 0, "magnetic_order": "none"}, "notes_on_the_results": {"notes": ["The conductivity isn't settled, since at 600 K the calculated widths of its phonons are on average 9.7% of their frequencies, and we trust this perturbation theory only up to 8%. The fitted force constants give no imaginary phonon.", "The solution itself came to 1.09 W/(m K), as a mean over directions. That and the figures below may be far off, and count as no values. In our tests, crystals that were too anharmonic mostly came out at 0.4 to 0.9 times their measured conductivities, but CuI at 4 times. The force constants were fitted to the forces in 142 randomly displaced supercells, with Born charges found by perturbation theory with r²SCAN.", "By direction, the solution came to 1.17 W/(m K) along a, 1.19 along b and 0.93 along c, and its principal values are 0.90, 1.05 and 1.33. The lowest lies 21° from the normal to a and b.", "The heat capacity is 3.05 MJ/(m³ K). In displacements as large as classical thermal motion's, the cubic forces are 25% of the harmonic ones. The strongest bonds set that figure, which says little of a loosely held atom. Over all the modes, most of which carry little heat, the phonons' widths are on average 9.7% of their frequencies. Four-phonon collisions make 21% of the scattering of those that carry the heat.", "Half of the heat is carried by phonons below 60 cm⁻¹, and nine tenths below 340, in a spectrum that reaches 665 and whose widest gap runs from 476 to 544. Half is carried by free paths of over 1.2 nm, in modes that hold 1.8% of the heat capacity. Half is carried by phonons that are faster than 1.8 km/s, and half by those that live longer than 0.95 ps. These medians follow whichever modes still carry the heat, so more scattering can raise them.", "By frequency, in steps of 50 cm⁻¹ from zero, the shares of the heat are 44, 16, 7, 6, 6, 7, 4, 3 and 2%, with 4% above 450. By branch, counted from the lowest at each wavevector, the first 6 carry 17, 17, 10, 4, 4 and 1%, and the other 72 together 46%.", "These are the 8 modes with the largest shares of the heat on this mesh of 243 wavevectors, each with its number of equivalent wavevectors, its frequency, speed and lifetime, and their joint share: branch 2 at q = (0, 0, 1/3), ×2, 24 cm⁻¹, 2.6 km/s, 8.1 ps, 3.2%; branch 3 at q = (0, 1/9, 0), ×2, 32 cm⁻¹, 3.7 km/s, 5.5 ps, 3.0%; branch 3 at q = (1/9, 0, 0), ×2, 31 cm⁻¹, 3.5 km/s, 5.8 ps, 2.9%; branch 1 at q = (1/9, 0, 0), ×2, 16 cm⁻¹, 2.4 km/s, 12 ps, 2.7%; branch 1 at q = (0, 1/9, 0), ×2, 16 cm⁻¹, 2.5 km/s, 10 ps, 2.5%; branch 2 at q = (1/9, 1/9, 0), ×2, 27 cm⁻¹, 2.6 km/s, 8.6 ps, 2.1%; branch 2 at q = (1/9, −1/9, 0), ×2, 24 cm⁻¹, 2.4 km/s, 8.9 ps, 1.8%; branch 2 at q = (1/9, 0, 0), ×2, 21 cm⁻¹, 2.7 km/s, 5.9 ps, 1.8%. The modes nearest Γ also stand for the longer waves that the mesh misses, so their shares, and those of the lowest frequencies, depend on the mesh. The four-phonon rates are sampled at random, so the lifetime and share of a mode that is scattered mostly that way can be far off.", "It would be 11% higher without four-phonon scattering, the same with one isotope of each element, and the same by relaxation times, which treat every collision as resisting the flow. Tunnelling between modes gives 63% of it, or 0.69 W/(m K), which is left out of the shares of the heat above. Our own correction for the longest sound waves, which phono3py's mesh samples poorly, gives 5% of the conductivity. In grains of 100 nm, whose walls scatter every phonon, it is 1.07 W/(m K), or 98% as much. That includes 0.69 W/(m K) of tunnelling, which was calculated again with the walls' scattering added to the modes' widths. Of the heat in those grains, tunnelling aside, half is carried below 70 cm⁻¹ and nine tenths below 348, and the lowest three branches carry 41%. With tunnelling, the conductivity within such a grain is 1.14 W/(m K) along a, 1.16 along b and 0.92 along c. Tunnelling isn't calculated again for the mean values without four-phonon scattering and with one isotope of each element, but is held at 0.69 W/(m K).", "By the fitted force constants, the lowest optical mode at Γ is 48 cm⁻¹, with 44% of its kinetic energy on F (11% on F2 and 11% on F7), 40% on Pb and 15% on Ca; and the lowest mode of the waves that double the cell, at q = (0, 0, 1/2), is 24 cm⁻¹, with 51% of its kinetic energy on F, 26% on Ca (13% on Ca2 and 13% on Ca1) and 16% on Pb. Under 40 cm⁻¹ the fit can be off by tens of cm⁻¹, and can hide a weak instability. A mode can be low because its atoms are heavy, so these shares needn't show which atom is held most loosely.", "At 600 K its phonons are strongly damped. Heat then also shifts their frequencies, which is left out, and can change the value by a third or more.", "A separate calculation of its harmonic spectrum, by frozen waves, found no imaginary mode at its own wavevectors."]}, "run_times": {"this_property": ["Drawing of randomly displaced supercells: 5 s on 4 vCPUs (AMD EPYC).", "r²SCAN+rVV10 single point, 118 runs: from 5 s (104 atoms, 2 k-points) to 84 s (130 atoms, 2×2×2 k-mesh) on 16 vCPUs, summing to 36 min.", "r²SCAN+rVV10 single point, 28 runs (78 atoms, 2 k-points): 16 to 40 s each on 4 vCPUs (Intel Xeon), summing to 11 min.", "r²SCAN DFPT permittivity and Born charges with their ground state (26 atoms, 32 k-points, further k-points of its own for the field's response): 16 s on 16 vCPUs (AMD EPYC).", "phono3py and FourPhonon, phonon Boltzmann transport with three-phonon scattering and randomly sampled four-phonon processes, after a fit of force constants to given forces (26 atoms, 243 three-phonon q-points): 26 min on 16 vCPUs (AMD EPYC).", "Together these used 17 vCPU-hours."]}}